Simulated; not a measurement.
{"formula": "TiMoC2", "space_group": "R3m", "property": "vacancy", "of": {"defect": "Ti vacancy", "charge": 0}, "method": {"name": "r²SCAN supercell, relaxed in a fixed cell", "program": "dft", "known_error": "In 25 pure metals the vacancy's energy was 0.3 eV from the measured one on average and up to 1.1 eV off; no alloy or metallic compound was checked, and of magnetic compounds only two oxides, whose O vacancies were 0.3 and 0.9 eV too high."}, "values": {"formation_energy_with_its_atom_put_in_its_element_eV": null, "element_as": null, "change_of_net_moment_muB": null}, "structure": {"cell": {"a": 3.005, "c": 15.748}, "sites": [["Ti", "3a", 0, 0, 0], ["Mo", "3a", 0, 0, 0.1758], ["C", "3a", 0, 0, 0.4226], ["C", "3a", 0, 0, 0.5902]], "relaxed_in": "r²SCAN", "starting_structure": "a calculated one from the Alexandria database"}, "ground_state": {"method": "r²SCAN", "program": "dft", "energy_above_hull_meV_per_atom": 53, "magnetic_order": "none"}, "notes_on_the_results": {"notes": ["Its energy isn't settled. It seems to shift the Fermi level of so small a supercell, which can make its energy far too high. In a supercell of 100 atoms that repeats every 10.1 Å, the calculation gave 7.60 eV for the vacancy, against ω-Ti (space group P6/mmm, lower in r²SCAN than its usual form). A lone vacancy's energy in this crystal may be very different, so nothing here counts as a value. A learned potential (PET-OMat) gave DFT its first guess. Two further starting structures for DFT had two opposite C inside the vacancy as a dimer, which published calculations find lowest in rock-salt carbides of Ti, Zr, Hf and V, though not of Nb or Ta (Smirnova et al., arXiv:2310.04841). Those gave no lower form. In our tests on two such carbides, the dimer fell by 1.6 and 1.9 eV against the symmetric vacancy between supercells of 64 and 216 atoms. So a lone vacancy may cost less than it does here, and dimers in unlike supercells can't be compared closely.", "The remaining notes are on the crystal's structure and ground state.", "The crystal lies 53 meV per atom above another structure of this formula, one from our own calculations in space group P6_3/mmc."]}, "run_times": {"this_property": ["The learned potential PET-OMat, relaxations of a supercell with a vacancy (99 atoms, 1 defect position): 26 s on 16 vCPUs (AMD EPYC).", "r²SCAN relaxation in a fixed cell, 4 runs (3×3×3 k-mesh): from 78 s (100 atoms, 4 steps) to 2.5 min (99 atoms, 7 steps) on 16 vCPUs (Intel Xeon), summing to 7.4 min.", "r²SCAN single point, 9 runs: from 24 s (4 atoms, 4,375 k-points) to 6.8 min (99 atoms, 3×3×3 k-mesh, spin-polarised) on 16 vCPUs (Intel Xeon), summing to 28 min.", "r²SCAN single point (4 atoms, 675 k-points): 9 s on 4 vCPUs (Intel Xeon).", "Together these used 9.7 vCPU-hours.", "Its runs, timed or not, include those on the perfect crystal, but not any shared ones behind its element's energy."]}}